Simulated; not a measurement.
{"formula": "NaLa2SbO6", "space_group": "R-3", "property": "relaxed structure and formation energy", "method": {"name": "r²SCAN", "program": "dft", "known_error": "On oxides and halides in our tests, it missed measured formation enthalpies by 0.07 eV per atom and volumes by 1% on average. Its competing phases and elements may have used any of our builds. Put on one zero, their energies agreed within 0.13 meV per atom in nine of ten, but about one magnetic run in fifty ended in another state."}, "notes": ["A learned potential took the relaxation's first steps, and DFT finished it. No distortion of lower symmetry was looked for, except any that an order of spins or orbitals brings, so the crystal may be unstable against one.", "The values with spin–orbit coupling rest on a further run, with no atom moved. All the others leave it out.", "The hull is built from a list of measured and predicted phases of these elements, in the same method. Most of those were relaxed by a learned potential and then loosely by DFT, which in a few left the potential's cell as it was.", "Through its 6 O, Na shares faces with 2 La, edges with 6 La, and corners with 6 Sb. Through its 9 O, La shares faces with 1 Na and 1 Sb, edges with 3 Na, 6 La and 3 Sb, and corners with 6 La. Through its 6 O, Sb shares faces with 2 La, edges with 6 La, and corners with 6 Na.", "The formation energy is relative to bcc Na, double hcp La, rhombohedral Sb and O₂ molecules.", "The gap in r²SCAN is typically 20 to 30% too narrow, by our tests."], "values": {"formation_energy_eV_per_atom": -2.79, "energy_above_hull_meV_per_atom": 30, "cohesive_energy_eV_per_atom": 5.64, "band_gap_eV": 4.7, "gap_is_direct": false, "least_direct_gap_eV": 5.12, "density_g_per_cm3": 6.26, "volume_Å3_per_atom": 13.75, "magnetic_order": "none", "formation_energy_with_spin_orbit_eV_per_atom": -2.787, "band_gap_with_spin_orbit_eV": 4.71, "least_direct_gap_with_spin_orbit_eV": 5.1, "dimensions_of_bonding": 3, "is_polar": false, "nearest_neighbours_Å": {"Sb–O": 1.98, "Na–O": 2.28, "La–O": 2.37}, "neighbours": {"Na": "6 O at 2.28 Å [NaO₆ octahedron, angles 83 to 97°]", "La": "9 O (3 at 2.37, 3 at 2.74 and 3 at 3.10 Å) [3 more O at 3.52 Å]", "Sb": "6 O at 1.98 Å [SbO₆ octahedron]", "O": "1 Sb at 1.98 Å, 1 Na at 2.28 Å and 3 La (1 at 2.37, 1 at 2.74 and 1 at 3.10 Å)"}, "shortest_distances_of_other_pairs_Å": {"La–Sb": 3.35, "Na–La": 3.55, "La–La": 3.99}, "lowest_mixture_of_other_formulas": [{"formula": "La3SbO7", "space_group": "Cmcm", "share_of_atoms": 0.733, "formation_energy_eV_per_atom": -3.158, "structure_is_from": "the Materials Project"}, {"formula": "Na3SbO4", "space_group": "P2/c", "share_of_atoms": 0.267, "formation_energy_eV_per_atom": -1.829, "structure_is_from": "the Materials Project"}], "energy_above_that_mixture_meV_per_atom": 13}, "structure": {"cell": {"a": 5.875, "c": 13.801}, "sites": [["Na", "3a", 0, 0, 0], ["La", "6c", 0, 0, 0.2571], ["Sb", "3b", 0, 0, 0.5], ["O", "18f", 0.0499, 0.2967, 0.583]], "relaxed_in": "r²SCAN", "before_relaxation": {"source": "a calculated one from the Alexandria database", "space_group": "R-3", "cell": {"a": 5.956, "c": 14.041}, "sites": [["Na", "3a", 0, 0, 0], ["La", "6c", 0, 0, 0.2623], ["Sb", "3b", 0, 0, 0.5], ["O", "18f", 0.0397, 0.2908, 0.584]]}}, "notes_on_the_results": {"notes": ["The crystal lies 30 meV per atom above another structure of this formula, one from our own calculations in space group P2_1/c. That structure has a formation energy of −2.821 eV per atom and 13.9 Å³ per atom, and is listed with 20 atoms in its primitive cell. On its own mesh of k-points, that structure's gap is 4.6 eV in r²SCAN.", "No moments survive from a start with parallel spins.", "The band gap is indirect, from the zone-boundary point k = (0.5, 0, 0.5) to Γ. The least direct gap lies at Γ. Here k is in the reciprocal axes of the conventional cell."]}, "run_times": {"relaxation_and_ground_state": ["The learned potential PET-MAD, first guess at the structure, which DFT may not use (10 atoms): 10 s on 4 vCPUs (AMD EPYC).", "r²SCAN single point, 3 runs (10 atoms): from 9 s (50 k-points) to 16 s (7×7×7 k-mesh) on 4 vCPUs (Intel Xeon), summing to 38 s.", "r²SCAN relaxation (10 atoms, 4×4×4 k-mesh, 7 steps): 10 s on 4 vCPUs (Intel Xeon).", "r²SCAN single point with band energies, 3 runs (10 atoms, 4×4×4 k-mesh): from 8 s (bands at 15 k-points) to 19 s (bands at 81 k-points) on 4 vCPUs (Intel Xeon), summing to 37 s.", "r²SCAN+SOC single point with band energies (10 atoms, 50 k-points, bands at 10 k-points): 9 s on 4 vCPUs (Intel Xeon).", "Together these used 6.9 vCPU-minutes."]}}